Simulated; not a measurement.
{"formula": "GdPuMn2As2O2", "space_group": "P4mm", "property": "optical response and colour of a metal", "method": {"name": "r²SCAN", "program": "dft", "known_error": "In our tests on 21 metals, its reflectance near 633 nm missed the measured one by 4 percentage points in the median, but by 19 to 28 in copper, TiN and AuAl₂, and in an earlier test by 38 in VN."}, "notes": ["The spectrum is that of independent particles, without local fields or spin–orbit coupling. The free electrons' damping isn't calculated, but taken as 0.1 eV. The transitions between bands are smeared by 0.1 eV, and their lifetimes, which would smooth peaks and dips, are left out.", "A reflectance is a flat surface's at normal incidence, and the colour is that of its mirror reflection in daylight. They and ε are means over polarisations. The film is free-standing and has that mean ε, and the sunlight is AM1.5G. The sphere is far smaller than the wavelength, and a value for a range is a mean over photon energy.", "The remaining notes are on the crystal's structure and ground state.", "A partly filled 5f shell has several states in r²SCAN, and a calculation can end in one that is up to 0.1 eV per atom above the lowest, with another gap and another ranking of the magnetic orders. In our tests, r²SCAN's volumes for metals with moments on plutonium ran from 6% too small to 10% too large.", "The ground state's moments on plutonium are the spins alone, without the orbital moments that spin–orbit coupling brings. The real moments on plutonium, and their order, may be quite different, and in many such metals they vanish.", "DFT can miss strong correlation in the 5f bands of plutonium, so the real states at the Fermi level may be quite different.", "The ground state's two gaps alone don't show whether spin–orbit coupling has inverted the bands.", "r²SCAN can give a metal moments that are too large, or that the real one lacks, and can choose the wrong order."], "caution": "Some of these results are doubtful; see the notes after them.", "structure": {"cell": {"a": 4.002, "c": 8.85}, "sites": [["Gd", "1a", 0, 0, 0], ["Pu", "1b", 0.5, 0.5, 0.2609], ["Mn", "2c", 0.5, 0, 0.6258], ["As", "1a", 0, 0, 0.451], ["As", "1b", 0.5, 0.5, 0.7992], ["O", "2c", 0.5, 0, 0.1228]], "relaxed_in": "r²SCAN", "starting_structure": "a calculated one from the Open Quantum Materials Database"}, "values": {"unscreened_plasma_energy_of_free_electrons_eV": null, "polarisation_of_plasmon_and_onset": "none, as they are those of the mean ε", "lowest_plasmon_eV": null, "interband_onset_eV": null, "reflectance_percent": {"450 nm": 33, "550 nm": 36, "633 nm": 35, "650 nm": 34}, "permittivity_at_633_nm": {"ε1": 13, "ε2": 5.7}, "interband_ε2": {"0.5 eV": 3.9, "0.75 eV": 3.0, "1 eV": 3.9, "1.25 eV": 3.8, "1.5 eV": 4.0, "2 eV": 6.6, "3 eV": 9.3, "5 eV": 6.8}, "colour_CIELAB": {"L*": 66, "a*": 0, "b*": 2, "C*": 2}, "sunlight_absorbed_by_an_opaque_piece_percent": 67, "daylight_through_a_10_nm_film_percent": 42, "width_of_hyperbolic_range_eV": null, "absorption_of_a_small_sphere_in_water_um2_per_um3": {"400 to 700 nm": 8.8, "700 to 1350 nm": 2.4}, "mean_interband_ε2_from_800_to_2500_nm": 3.7}, "ground_state": {"method": "r²SCAN", "program": "dft", "energy_above_hull_meV_per_atom": 0, "magnetic_order": "ferrimagnetic", "kind_of_order_is_decided_in_this_method": false}, "notes_on_the_results": {"notes": ["In this method it is a semimetal, whose few free carriers depend on how the Fermi level is smeared. Their plasma energy comes out about 0.2 eV (0.3 across c and 0.1 along c), which is too rough to count as a value, and the plasmon gets none either.", "Up to 8 eV, the mean ε₂ of the transitions between bands has local peaks of 9.1 at 2.3 eV, 9.7 at 3.1 eV and 8.3 at 5.8 eV. It is already over 1 at 0.3 eV, the lowest energy that is looked at, so no onset is given.", "At 633 nm, depending on the polarisation, the reflectance runs from 33 to 37%, a contrast of 4 points.", "The absorption of a small sphere of it in water has no strong, clear peak between 0.5 and 5 eV, but rises to 35 μm² per μm³ by 5 eV. The sphere's plasmon needs ε₁ near −3.5 and a small ε₂.", "From 6.84 eV to 7.85 eV, ε₁ is negative for one polarisation and positive for another, and that is the widest of several such stretches. But to count as hyperbolic it has to be larger in size than ε₂ in both, and no such range is 0.05 eV wide. Within that stretch it comes nearest at 7.28 eV, where ε is 0.51 + 5.8i across c and −0.70 + 5.8i along c.", "These are the figures of the magnetic order that is given, and can change much with that order. The plasma energy and colour can be far off if the moments are false. Correlation, which makes the electrons of a narrow f band heavier, is left out, so the real plasma energies are probably lower. Its magnetic order, with its orbitals, has less symmetry than the structure, and so adds to any difference between polarisations. Domains, or warmth, would average that part out. r²SCAN misplaces the f levels of Gd and Pu, so the transitions from or to them are unreliable.", "The order of its spins splits polarisations that the structure makes alike, so its contrast between polarisations and any hyperbolic range may owe something to that order, and aren't given as values.", "The remaining notes are on the crystal's structure and ground state.", "The ground state's bands, in r²SCAN, touch or overlap only slightly, and that functional can close a real gap.", "Its orders lie further apart than couplings of spins could put them, mostly by their fillings of the 5f orbitals, so the order is in doubt."]}, "run_times": {"this_property": ["r²SCAN single point with independent-particle optics (8 atoms, 648 k-points, 77 empty bands, k·p interpolation between the k-points, spin-polarised): 1.8 h on 16 vCPUs (Intel Xeon)."]}}